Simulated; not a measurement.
{"formula": "CuZn5Ga", "space_group": "C2/c", "property": "electric field gradients and quadrupole couplings", "method": {"name": "r²SCAN", "program": "dft", "known_error": "In our tests on 74 crystals, 83 quadrupole couplings of various elements lay typically 10% from the measured ones, and within 25% four times in five, though small ones can be far off."}, "notes": ["The gradients are for atoms at rest. Vzz is the tensor's principal value of largest size. A coupling is the size of eQVzz/h, for the isotope's tabulated quadrupole moment Q (Stone, IAEA, INDC(NDS)-0833, 2021). A site's number counts its element's sites in the structure's order."], "caution": "Some of these results are doubtful; see the notes after them.", "structure": {"cell": {"a": 8.93, "b": 9.905, "c": 5.275, "beta": 114.79}, "sites": [["Cu", "4e", 0, 0.4934, 0.25], ["Zn", "4e", 0, 0.2333, 0.25], ["Zn", "8f", 0.2168, 0.3748, 0.6494], ["Zn", "8f", 0.2239, 0.36, 0.134], ["Ga", "4a", 0, 0, 0]], "relaxed_in": "r²SCAN", "starting_structure": "a calculated one from the Alexandria database"}, "values": {"sites": {"Cu": {"Vzz_1e21_V_per_m2": -2.19, "asymmetry": 0.31, "Vzz_axis": "at 47° to its shortest bond (to Zn)", "isotope": "63Cu", "quadrupole_coupling_size_MHz": 11.6, "highest_NQR_line_MHz": 5.91}, "Zn1": {"Vzz_1e21_V_per_m2": 4.74, "asymmetry": 0.07, "isotope": "67Zn", "quadrupole_coupling_size_MHz": 14.0, "highest_NQR_line_MHz": 4.19}, "Zn2": {"Vzz_1e21_V_per_m2": -4.06, "asymmetry": 0.52, "isotope": "67Zn", "quadrupole_coupling_size_MHz": 12.0, "highest_NQR_line_MHz": 3.43}, "Zn3": {"Vzz_1e21_V_per_m2": 3.19, "asymmetry": 0.5, "isotope": "67Zn", "quadrupole_coupling_size_MHz": 9.4, "highest_NQR_line_MHz": 2.7}, "Ga": {"Vzz_1e21_V_per_m2": 6.22, "asymmetry": 0.5, "isotope": "69Ga", "quadrupole_coupling_size_MHz": 25.7, "highest_NQR_line_MHz": 13.4}}}, "ground_state": {"method": "r²SCAN", "program": "dft", "energy_above_hull_meV_per_atom": 79, "magnetic_order": "none"}, "notes_on_the_results": {"notes": ["By Löwdin's projections, Cu's d orbitals hold 9.81 electrons, and dxy + dx²−y² − (dxz + dyz)/2 − dz² is 0.00, with z along the axis of Vzz. These counts move charge from anions to cations, so they compare only between sites with like neighbours, and to about 0.03 electron. A positive imbalance makes Vzz more positive, but uneven p orbitals, which aren't counted, often outweigh it.", "At Zn1, Zn2, Zn3 and Ga, a coarser mesh of k-points may change the gradient by up to a quarter, or by 0.04 × 10²¹ V/m² where it is small."]}, "run_times": {"this_property": ["r²SCAN single point with electric field gradients, 2 runs (14 atoms): 22 s (486 k-points) and 46 s (972 k-points) on 16 vCPUs (Intel Xeon).", "r²SCAN single point (14 atoms, 441 k-points): 36 s on 16 vCPUs (Intel Xeon).", "Together these used 28 vCPU-minutes."]}}